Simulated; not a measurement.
{"formula": "BiTiS2", "space_group": "P3m1", "property": "optical response and colour of a metal", "method": {"name": "r²SCAN+rVV10", "program": "dft", "known_error": "In our tests on 21 metals, its reflectance near 633 nm missed the measured one by 4 percentage points in the median, but by 19 to 28 in copper, TiN and AuAl₂, and in an earlier test by 38 in VN."}, "notes": ["The spectrum is that of independent particles, without local fields or spin–orbit coupling. The free electrons' damping isn't calculated, but taken as 0.1 eV. The transitions between bands are smeared by 0.1 eV, and their lifetimes, which would smooth peaks and dips, are left out.", "A reflectance is a flat surface's at normal incidence, and the colour is that of its mirror reflection in daylight. They and ε are means over polarisations. The film is free-standing and has that mean ε, and the sunlight is AM1.5G. The sphere is far smaller than the wavelength, and a value for a range is a mean over photon energy. The dip is the lowest clear local minimum from 390 to 750 nm, and its place is only rough.", "Local fields would change ε most for light polarised perpendicular to its layers.", "The lowest plasmon is taken as the first energy at which ε₁ rises through zero with an ε₂ under 2, or under 5 if that zero is sharp. The strongest peak of energy loss can lie far higher."], "caution": "The crystal's structure or ground state is in some doubt; see the notes after the results.", "structure": {"cell": {"a": 3.413, "c": 8.35}, "sites": [["Bi", "1a", 0, 0, 0], ["Ti", "1b", "1/3", "2/3", 0.4974], ["S", "1a", 0, 0, 0.3247], ["S", "1c", "2/3", "1/3", 0.6686]], "relaxed_in": "r²SCAN+rVV10", "starting_structure": "a calculated one from the Alexandria database"}, "values": {"unscreened_plasma_energy_of_free_electrons_eV": 4.79, "least_unscreened_plasma_energy_over_polarisations_eV": 3.92, "polarisation_of_plasmon_and_onset": "across c", "lowest_plasmon_eV": 7.89, "interband_onset_eV": null, "reflectance_percent": {"450 nm": 47, "550 nm": 41, "633 nm": 47, "650 nm": 47}, "permittivity_at_633_nm": {"ε1": -1.6, "ε2": 9.6}, "dip_in_reflectance": {"wavelength_nm": 560, "reflectance_percent": 40}, "interband_ε2": {"0.5 eV": 57, "0.75 eV": 31, "1 eV": 19, "1.25 eV": 14, "1.5 eV": 13, "2 eV": 9.1, "3 eV": 8.8, "5 eV": 7.6}, "plasmonic_quality_−ε1/ε2_at_633_nm": 0.17, "colour_CIELAB": {"L*": 72, "a*": 2, "b*": -3, "C*": 4}, "sunlight_absorbed_by_an_opaque_piece_percent": 44, "daylight_through_a_10_nm_film_percent": 39, "width_of_hyperbolic_range_eV": 0.0, "absorption_of_a_small_sphere_in_water_um2_per_um3": {"400 to 700 nm": 20, "700 to 1350 nm": 8.1}, "mean_interband_ε2_from_800_to_2500_nm": 23}, "ground_state": {"method": "r²SCAN+rVV10", "program": "dft", "energy_above_hull_meV_per_atom": 48, "magnetic_order": "none"}, "notes_on_the_results": {"notes": ["The free electrons' plasma energy is 4.79 eV (5.2 across c and 3.9 along c). The plasmon is given for light polarised across c, where the crystal conducts best. With the transitions between bands, the lowest plasmon lies at 7.89 eV, where that polarisation's ε₁ rises through zero and ε₂, with the free electrons' part, is 1.4. By axis, the lowest plasmons are: 7.89 eV across c and none under 8 eV (a zero at 1.53 eV is too damped) along c.", "Up to 8 eV, the mean ε₂ of the transitions between bands has local peaks of 12 at 2.4 eV and 11 at 4.2 eV. For light polarised across c, the ε₂ of the transitions between bands is already over 1 at 0.3 eV, the lowest energy that is looked at, so no onset is given. A clear window, in which it stays under 1 just above the plasmon, is looked for only where the plasmon lies under 5 eV.", "At 633 nm, by axis, ε is −5.2 + 11i across c and 5.6 + 6.2i along c. Depending on the polarisation, it reflects 56% across c and 28% along c, a contrast of 28 points.", "Between 0.5 and 5 eV, a small sphere of it in water absorbs with its most prominent peak at 2.11 eV, where its cross-section for each volume is 18 μm² per μm³ and ε is −2.4 + 10i for the polarisation that absorbs most. By 5 eV that cross-section has risen further, to 72. The sphere's plasmon needs ε₁ near −3.5 and a small ε₂.", "From 1.53 eV to 4.77 eV, ε₁ is negative for one polarisation and positive for another, and that is the widest of several such stretches. But to count as hyperbolic it has to be larger in size than ε₂ in both, and no such range is 0.05 eV wide. Within that stretch it comes nearest at 1.79 eV, where ε is −7.2 + 12i across c and 3.7 + 6.2i along c.", "The remaining notes are on the crystal's structure and ground state.", "Another structure of this formula, one from Alexandria in space group R-3m, lies 25 meV per atom below the crystal."]}, "run_times": {"this_property": ["r²SCAN+rVV10 single point with independent-particle optics (4 atoms, 882 k-points, 50 bands, k·p interpolation between the k-points): 54 s on 4 vCPUs (AMD EPYC)."]}}